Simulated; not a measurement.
{"formula": "Sr2EuV2O8", "space_group": "R-3m", "property": "magnetic ground state among collinear orders", "method": {"name": "r²SCAN", "program": "dft", "known_error": "On compounds whose moments are Eu's in our tests, it told rightly whether a magnet has a net moment or is an antiferromagnet in 40 of 65, gave a net moment to 25 of the 51 antiferromagnets, and gave moments to all 6 that have no magnetic order. Its competing phases and elements may have used any of our builds. Put on one zero, their energies agreed within 0.13 meV per atom in nine of ten, but about one magnetic run in fifty ended in another state."}, "notes": ["The moments are spins alone, and a site's is that within a sphere whose radius is about 0.4 of its atom's shortest bond.", "r²SCAN can make the volume of a compound of divalent Eu 5% too small.", "r²SCAN puts europium's filled 4f states too high, so the real gap may be much wider than r²SCAN's."], "caution": "Some of these results are doubtful; see the notes after them.", "values": {"magnetic_order": "ferromagnetic", "kind_of_order_is_decided_in_this_method": false, "net_moment_μB_per_formula_unit": 7.0, "magnetisation_T": 0.45, "site_moments_μB": {"Eu": 6.7, "V": 0.06}, "list_of_orders": [{"order": "parallel spins", "energy_meV_per_magnetic_atom": 0}, {"order": "spins opposed in none of the Eu–Eu pairs at 5.60 Å and all at 7.42 Å", "energy_meV_per_magnetic_atom": 0.1}, {"order": "spins opposed in 2/3 of the Eu–Eu pairs at 5.60 Å and 2/3 at 7.42 Å", "energy_meV_per_magnetic_atom": 3.5}, {"order": "spins opposed in 2/3 of the Eu–Eu pairs at 5.60 Å and 1/3 at 7.42 Å", "energy_meV_per_magnetic_atom": 3.5}]}, "structure": {"cell": {"a": 5.6, "c": 20.042}, "sites": [["Sr", "6c", 0, 0, 0.2013], ["Eu", "3a", 0, 0, 0], ["V", "6c", 0, 0, 0.4052], ["O", "6c", 0, 0, 0.3206], ["O", "18h", 0.1665, 0.8335, 0.1005]], "relaxed_in": "r²SCAN", "starting_structure": "a calculated one from the Open Quantum Materials Database"}, "ground_state": {"method": "r²SCAN", "program": "dft", "energy_above_hull_meV_per_atom": 16}, "notes_on_the_results": {"notes": ["By their coarse meshes of k-points, the list's energies can be several meV off.", "The magnetic order is undecided, since the lowest states are too close to rank with confidence. One of them has opposed spins and no net moment, and the values are for another.", "This is the lowest state found from five collinear starts. The list's distances and energies, per Eu, are from rougher runs with fewer k-points, on the structure relaxed from parallel spins. With the full k-points, and relaxed only where that promised a gain, the best other state lies 0.1 meV per Eu higher. The gap depends on the order: in r²SCAN and on the same k-points, another state, with opposed spins and no net moment, has a gap that is 0.05 eV wider. The list leaves out further states, from +3.5 up."]}}